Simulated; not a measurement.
{"formula": "Na7Co2O6", "space_group": "C2/c", "property": "the band gap in the modified Becke–Johnson potential, a semilocal stand-in for a hybrid", "method": {"name": "the mBJ potential, starting from the crystal as relaxed in r²SCAN", "program": "VASP 6.6.1", "in_general": "Tran and Blaha's potential (2009) is made for gaps. It is self-consistent on the ground state's structure and magnetic order, without spin–orbit coupling. In our tests against measured gaps, it erred by 0.2 eV without bias for 29 common s–p semiconductors, where r²SCAN was 0.55 too low. mBJ averaged 0.7 too low for wide-gap insulators, 0.4 for empty d shells and 1.3 for copper(I). Open d shells can be far off. VASP gives the potential and its levels, and our own scripts find the band edges.", "caveats": ["The ground state's runs didn't search the filling of the open d or f shell, so a state of lower energy, perhaps with a gap, may have been missed."]}, "structure": {"cell": {"a": 14.561, "b": 5.709, "c": 10.491, "beta": 105.27}, "sites": [["Na", "4e", 0, 0.0727, 0.25], ["Na", "8f", 0.0598, 0.362, 0.6508], ["Na", "8f", 0.1678, 0.4071, 0.4053], ["Na", "8f", 0.2251, 0.0343, 0.8069], ["Co", "8f", 0.1249, 0.1143, 0.0388], ["O", "8f", 0.0955, 0.2301, 0.8749], ["O", "8f", 0.1209, 0.2712, 0.1883], ["O", "8f", 0.1751, 0.1739, 0.5838]], "relaxed_in": "r²SCAN", "starting_structure": "a measured one from the Crystallography Open Database"}, "values": {"band_gap_in_mBJ_in_eV": null, "excess_of_the_least_direct_gap_over_the_band_gap_in_mBJ_in_eV": null}, "notes_on_the_results": {"notes": ["Band gap in mBJ, by VASP, on the structure and in the magnetic order that r²SCAN gave: not settled, since the electrons did not reach self-consistency."]}, "run_times": {"this_calculation": ["VASP, mBJ ground state and band-edge search, including its r²SCAN start, with its SCF unconverged (30 atoms, 60 k-points, spin-polarised): 2.4 h on 16 vCPUs (AMD EPYC)."]}}